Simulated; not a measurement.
{"formula": "GaAlO3", "space_group": "Pna2_1", "property": "point defect", "of": {"defect": "interstitial O"}, "method": {"name": "HSE06 supercell at one k-point, with the atoms held where r²SCAN left them after a search in PBEsol, and corrected for its size", "program": "VASP 6.6.1, with our DFT code for the band gap and the permittivities, and pydefect 0.10.1 for the correction"}, "notes": ["Charges from 0 to −2 were calculated, in a supercell of 80 atoms whose images lie 9.8 Å apart. There, at one mean-value k-point, away from Γ, VASP relaxed nine defect structures with PBEsol, and then, with r²SCAN, the best at each charge that the defect held. A relaxation stops, often at its first step in the second functional, once it is predicted to gain under 4 meV more in the first or 8 meV in the second, and that gain is counted. One that runs out of steps may have up to 50 meV left. The size correction (after Kumagai and Oba) uses a static permittivity of 13.6 to 15.5 by axis.", "Only its likeliest places were calculated, so a lower one may have been missed. Only the nearest neighbours are listed, so longer bonds may be left out.", "The remaining notes are on the crystal's structure and ground state.", "The gap in r²SCAN is typically 20 to 30% too narrow, by our tests."], "caution": "Some of these results are doubtful; see the notes after them.", "structure": {"cell": {"a": 4.94, "b": 8.513, "c": 9.063}, "sites": [["Ga", "4a", 0.1811, 0.1495, 0], ["Ga", "4a", 0.1848, 0.8421, 0.1862], ["Al", "4a", 0.1787, 0.4659, 0.2016], ["Al", "4a", 0.1888, 0.1576, 0.4093], ["O", "4a", 0.0175, 0.6793, 0.0592], ["O", "4a", 0.0301, 0.3359, 0.0597], ["O", "4a", 0.0372, 0.0126, 0.5605], ["O", "4a", 0.1491, 0.8308, 0.8223], ["O", "4a", 0.1511, 0.5073, 0.7909], ["O", "4a", 0.1685, 0.155, 0.7954]], "relaxed_in": "r²SCAN", "starting_structure": "a calculated one from the Materials Project"}, "values": {"host_band_gap_eV": 5.28, "stable_charges": [0, -2], "further_charges_may_be_stable": true, "transition_levels": [{"charges": "0/-2", "above_valence_band_eV": 3.52, "below_conduction_band_eV": 1.77}]}, "ground_state": {"method": "r²SCAN", "program": "our DFT code", "energy_above_hull_meV_per_atom": 30, "magnetic_order": "none"}, "notes_on_the_results": {"notes": ["VASP then ran HSE06 on three of the defect's structures and on the perfect cell, with the atoms held. Those are the states that were stable in r²SCAN or might become so, and the hybrid hasn't tested any other charge. The valence-band top is the perfect cell's highest level, moved by r²SCAN's step from its k-point to the true top, and the gap of 5.3 eV is HSE06's by our DFT code.", "As the Fermi level rises through the gap, the defect's charge goes from 0 to −2. (0/−2) lies 3.52 eV above the valence-band top and 1.77 eV below the conduction-band bottom. It takes more than one electron at once (negative U), and there the charge −1 lies 0.71 eV higher. No positive state was found to be stable in the gap.", "Counting from the valence-band top, the study from r²SCAN's energies, in the same gap, has (0/−2) at 3.42 eV.", "At a charge of −2, it has 3 Ga at 1.89 to 2.05 Å, 1 Al at 2.00 Å and 2 O at 2.27 Å, and one O atom has moved 0.8 Å away from it. At a charge of 0, it has 1 O at 1.42 Å.", "At a charge of 0, HSE06 leaves a force of 1.0 eV/Å, net of any in the perfect cell, on an atom, so that state might gain up to some tenths of an eV by relaxing.", "No run was made at a positive charge, since the search stops where PBEsol shows no level of the defect's own for more holes, so such a state isn't ruled out.", "HSE06 often makes so wide a gap too narrow, by a few tenths of an eV or, in the widest, by over 2 eV, so levels may lie further from one edge or both than is given, and one just inside the true gap may be missed.", "Another form of this crystal is 3 meV per atom lower, so this one may be unstable to a distortion that this supercell can't hold."], "on_the_method": {"known_error": "This sort of defect wasn't checked systematically, but donors' levels deeper than 0.1 eV were 0.3 eV from measured ones on average, and anion vacancies' 0.5 eV."}}, "run_times": {"this_property": ["Our DFT code, r²SCAN single point (40 atoms, 24 k-points): 20 s on 4 vCPUs (AMD EPYC).", "Our DFT code, HSE06 single point with band energies (40 atoms, 16 k-points, bands at 1 k-point): 2.2 min on 16 vCPUs (AMD EPYC).", "Our DFT code, r²SCAN single point with band energies (40 atoms, 54 k-points, bands at 4 k-points): 14 s on 16 vCPUs (AMD EPYC).", "Our DFT code, r²SCAN DFPT Γ-point phonons, permittivity and Born charges with their ground state (40 atoms, 24 k-points, further k-points of its own for the field's response): 2.5 min on 16 vCPUs (AMD EPYC).", "pydefect, finite-size charge corrections, 8 runs: 2 to 3 s each on 4 vCPUs (AMD EPYC), summing to 22 s.", "Its runs, timed or not, include those on the perfect crystal, and the semilocal search for the defect's structures."]}}